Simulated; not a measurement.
{"formula": "Sr4AsNTe", "space_group": "Cmcm", "property": "Bader charges", "method": {"name": "r²SCAN+rVV10, with Bader's analysis of the density", "program": "our DFT code", "known_error": "In our tests on over 100 crystals, our DFT code's and VASP's mean charges of an element differed by 0.01 e in the median, and by about 0.3 e at most, in perchlorates, where our DFT code's match a calculation with all the electrons."}, "notes": ["Sites are numbered by element in the order of the structure's list, and are given only where an element's atoms differ by 0.05 e or more.", "A Bader charge is not an oxidation state: in a salt it's usually smaller, and in an alloy it also counts how the atoms share the space.", "Our own script averages the atoms' charges, and gives any maximum of the density on a bond between two like atoms of a non-metal or metalloid to those atoms.", "The values leave out spin–orbit coupling.", "The remaining notes are on the crystal's structure and ground state.", "Without spin–orbit coupling, a narrow gap in r²SCAN+rVV10 of a compound of Sb, Te, Hg or Tl can be too wide as well as too narrow."], "values": {"mean_charges_e": {"Sr": 1.4, "As": -2.08, "N": -2.0, "Te": -1.54}, "charges_of_unlike_sites_e": {"Sr1": 1.45, "Sr2": 1.42, "Sr3": 1.37}, "mean_basin_volumes_Å3": {"Sr": 20.4, "As": 52.2, "N": 19.5, "Te": 53.0}}, "structure": {"cell": {"a": 7.087, "b": 16.415, "c": 7.089}, "sites": [["Sr", "4c", 0, 0.0802, 0.25], ["Sr", "4c", 0, 0.4059, 0.25], ["Sr", "8d", 0.25, 0.25, 0], ["As", "4c", 0, 0.8861, 0.25], ["N", "4c", 0, 0.2529, 0.25], ["Te", "4c", 0, 0.6067, 0.25]], "relaxed_in": "r²SCAN+rVV10", "starting_structure": "a calculated one from the Alexandria database"}, "ground_state": {"method": "r²SCAN+rVV10", "program": "our DFT code", "energy_above_hull_meV_per_atom": 13, "magnetic_order": "none"}, "run_times": {"this_property": ["Our DFT code, r²SCAN+rVV10 single point with Bader charges (14 atoms, 120 k-points): 14 s on 16 vCPUs (AMD EPYC)."]}}